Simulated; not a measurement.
{"formula": "ZrTi2Pt4Sb4", "space_group": "I-42m", "property": "Seebeck coefficient against doping and temperature", "of": {"carriers": "holes"}, "method": {"name": "Boltzmann equation at a constant relaxation time, on r²SCAN's bands with spin–orbit coupling", "program": "The DFT code and BoltzTraP2 26.3.1", "known_error": "In our tests on 18 doped crystals with gaps under 1 eV in r²SCAN, it missed 76 measured coefficients by 24 μV/K in the median, and nine in ten by under 100."}, "notes": ["BoltzTraP2 interpolated the bands from 146 k-points that symmetry leaves distinct, and misses further points near the edges by about 2 meV.", "In an intermetallic compound of a transition metal, HSE06 can make the gap far too wide.", "Each mass is that of one parabolic band with as many holes and the same conductivity or Seebeck coefficient. Those are of the holes alone, and count the undoped crystal's own among them.", "The values without an axis are for grains of all orientations side by side.", "While one sign of carrier conducts, the coefficient depends on how the relaxation time changes with energy, and not on its length. The second set of values has scattering in proportion to the density of states, which in doped crystals missed measurements by more, nearly always falling short, and sometimes had the wrong sign.", "Doping only moves the Fermi level in the static crystal's bands, which is crude at 10²¹ per cm³. Phonon drag and polarons are left out, and whether the crystal can be so doped or so heated isn't calculated.", "The remaining notes are on the crystal's structure and ground state.", "With spin–orbit coupling a gap in r²SCAN is usually too narrow, so it needn't be nearer the real one than the gap without."], "caution": "Some of these results are doubtful; see the notes after them.", "values": {"net_doping_per_cm3": [1e+18, 1e+19, 1e+20, 1e+21], "seebeck_coefficient_microvolt_per_K": {"300 K": [583, 387, 209, 88], "600 K": [707, 510, 317, 147], "900 K": [257, 549, 374, 188]}, "seebeck_coefficient_with_scattering_by_density_of_states_microvolt_per_K": {"300 K": [479, 286, 122, 16], "600 K": [600, 405, 215, 62], "900 K": [11, 441, 283, 111]}, "seebeck_coefficient_by_axis_microvolt_per_K": {"a": {"300 K": [584, 388, 208, 86], "600 K": [705, 508, 315, 145], "900 K": [406, 557, 373, 188]}, "c": {"300 K": [580, 386, 212, 91], "600 K": [710, 515, 322, 151], "900 K": [41, 533, 375, 187]}}, "conductivity_over_relaxation_time_1e18_per_ohm_m_s": {"300 K": [0.023, 0.23, 2.2, 19], "600 K": [0.019, 0.19, 1.8, 16], "900 K": [0.038, 0.15, 1.4, 13]}, "conductivity_over_relaxation_time_by_axis_1e18_per_ohm_m_s": {"a": {"300 K": [0.024, 0.24, 2.3, 20], "600 K": [0.019, 0.19, 1.9, 16], "900 K": [0.034, 0.15, 1.5, 13]}, "c": {"300 K": [0.021, 0.21, 2.0, 18], "600 K": [0.018, 0.17, 1.7, 15], "900 K": [0.047, 0.14, 1.4, 12]}}, "undoped_seebeck_coefficient_microvolt_per_K": {"600 K": -24, "900 K": 5}, "undoped_seebeck_coefficient_with_scattering_by_density_of_states_microvolt_per_K": {"600 K": -321, "900 K": -203}, "undoped_seebeck_coefficient_by_axis_microvolt_per_K": {"a": {"600 K": 274, "900 K": 194}, "c": {"600 K": -349, "900 K": -212}}, "undoped_conductivity_over_relaxation_time_1e18_per_ohm_m_s": {"600 K": 0.00095, "900 K": 0.035}, "undoped_conductivity_over_relaxation_time_by_axis_1e18_per_ohm_m_s": {"a": {"600 K": 0.00074, "900 K": 0.028}, "c": {"600 K": 0.0014, "900 K": 0.049}}, "undoped_carriers_of_each_sign_per_cm3": {"600 K": 2.4e+16, "900 K": 1.2e+18}, "fermi_level_below_the_valence_band_top_eV": {"300 K": [-0.1, -0.04, 0.03, 0.15], "600 K": [-0.28, -0.16, -0.03, 0.12], "900 K": [-0.45, -0.31, -0.13, 0.07]}, "conductivity_mass_in_electron_masses": {"300 K": [1.2, 1.2, 1.3, 1.5], "600 K": [1.5, 1.5, 1.5, 1.8], "900 K": [1.9, 1.9, 2.0, 2.2]}, "seebeck_mass_in_electron_masses": {"300 K": [2.0, 2.0, 2.2, 3.1], "600 K": [2.6, 2.6, 2.7, 3.0], "900 K": [2.8, 2.8, 2.8, 2.9]}, "highest_power_factor_over_relaxation_time_1e10_W_per_m_K2_s": {"300 K": 15, "600 K": 34, "900 K": 45}, "doping_at_that_power_factor_per_cm3": {"300 K": 8e+20, "600 K": 9e+20, "900 K": 1e+21}, "seebeck_coefficient_at_that_power_factor_microvolt_per_K": {"300 K": 99, "600 K": 154, "900 K": 188}, "with_a_coefficient_of_at_least_100_microvolt_per_K": {"highest_power_factor_over_relaxation_time_1e10_W_per_m_K2_s": {"300 K": 15}, "doping_at_that_power_factor_per_cm3": {"300 K": 7e+20}, "seebeck_coefficient_at_that_power_factor_microvolt_per_K": {"300 K": 101}}, "gap_of_these_bands_eV": 0.91}, "structure": {"cell": {"a": 6.278, "c": 12.281}, "sites": [["Zr", "2a", 0, 0, 0], ["Ti", "4d", 0, 0.5, 0.25], ["Pt", "8i", 0.2372, 0.2372, 0.1345], ["Sb", "4c", 0, 0.5, 0], ["Sb", "4e", 0, 0, 0.266]], "relaxed_in": "r²SCAN", "starting_structure": "a calculated one from the Open Quantum Materials Database"}, "ground_state": {"method": "r²SCAN", "program": "dft", "energy_above_hull_meV_per_atom": 11, "magnetic_order": "none"}, "notes_on_the_results": {"notes": ["The undoped crystal's own electrons and holes change the coefficient by 10 μV/K or more up to 10¹⁹ per cm³ at 900 K, and the second set's often at heavier doping and lower temperature too. Those values hang on the gap, and on giving electrons and holes the same relaxation time. HSE06 gives these bands a gap of 1.40 eV.", "The bands have a gap of 0.91 eV, against a gap of 1.03 eV without spin–orbit coupling.", "Within 0.3 eV of their top, the valence bands have maxima at Γ (one valley), at Γ (one valley, 0.03 eV lower), at the zone-boundary point k = (0.5, 0.5, 0) (2 valleys, 0.11 eV lower) and at the zone-boundary point k = (0.5, 0.5, 0) (2 valleys, 0.23 eV lower). Here k is in the reciprocal axes of the conventional cell. Valleys with a barrier of under 15 meV between them count as one.", "The undoped values hang on the gap, and the coefficient above all on the assumption that electrons and holes have the same relaxation time. At 900 K the two sets disagree even in its sign, so the bands alone don't settle it. At 600 K they hold only for a perfect crystal, since a real one's defects can outnumber so few carriers. At 300 K the gap is too wide for the sums to give them.", "The highest power factor is sought among the dopings of 10¹⁷ to 10²¹ per cm³ that give the coefficient the carriers' own sign, and leave the Fermi level within 0.5 eV of the gap. At 900 K it is still rising at one of those limits. At 300 K its coefficient is under 100 μV/K in size, so the carriers' own conduction of heat would leave a poor thermoelectric.", "The remaining notes are on the crystal's structure and ground state.", "Without spin–orbit coupling, a narrow gap in r²SCAN of a compound of Sb, Te, Hg or Tl can be too wide as well as too narrow."]}, "run_times": {"this_property": ["r²SCAN+SOC single point with band energies, 3 runs (11 atoms, 36 k-points): from 44 s (bands at 61 k-points) to 53 s (bands at 20 k-points) on 16 vCPUs, summing to 2.4 min.", "BoltzTraP2, band interpolation and Boltzmann transport (11 atoms, 32 bands, 146 irreducible k-points): 8 s on 4 vCPUs (AMD EPYC).", "BoltzTraP2, band interpolation and search for valleys (11 atoms, 32 bands, 146 irreducible k-points): 3 s on 4 vCPUs (AMD EPYC).", "Together these used 39 vCPU-minutes."]}}